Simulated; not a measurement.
{"series": "A free film of monoclinic (P2₁/c) ZrO2 with (-111) faces, at its crystal's own lattice, with 2 × (H2O taken up) on each face of the cell", "what_changes": "the thickness", "about": "These values are gathered from the members' own records, and the series may have further members that aren't given here. A pair of members is compared in the methods that have both. The methods disagree on it if two put it in opposite orders, each by more than any stated margin, and it's otherwise too close to tell if one is within that margin. Signs are counted likewise. A percentage is null where the mean size is within the margin. Agreement between methods doesn't show that they're right.", "quantities": [{"quantity": "the mean surface energy of its two faces, against free H2O at 0 K, in J/m²", "methods_and_checks": ["Single points, in VASP unless another code is named, on r²SCAN+rVV10 structures that the learned potential PET-MAD searched, at 0 K with static nuclei. One-shot HSE06 is HSE06's energy and levels on r²SCAN+rVV10's orbitals, without self-consistency. r²SCAN+rVV10's adsorption energies of water, with no vibrations, against 10 heats measured on oxides' powders: 39% off on average (our mark is 25%), and 10 are too large in size; the changes between them are 59% off (mark 50%), and 26 of 33 go the right way. This missed our marks. r²SCAN+rVV10's adsorption energies of water and ammonia, with no vibrations, against 6 from thermal desorption off single faces of TiO2 and MgO: 24% off on average (our mark is 25%), and 5 are too large in size; the changes between them are 40% off (mark 50%), and 6 of 6 go the right way. This met our marks. r²SCAN+rVV10's surface energies with water, against 7 measured on powders: 62% off on average (our mark is 25%), and 0 are too large in size; the changes between them are 92% off (mark 50%), and 13 of 17 go the right way. This missed our marks. A search with twice the effort, from another seed, found a lower form, by over 0.02 J/m², in 3 of 34 films with an ending or moved ions that keep their phase. The largest gain was 0.09 J/m², or 8% of their mean surface energy. The records give the forms so found, but a film with no such start may have missed as much."], "members": [{"member": "5 layers", "r²SCAN+rVV10": 0.323, "r²SCAN": 0.204, "PBEsol": 0.168, "LDA": 0.116, "one-shot HSE06": 0.22}, {"member": "6 layers", "r²SCAN+rVV10": 0.323, "r²SCAN": 0.203, "PBEsol": 0.167, "LDA": 0.115, "one-shot HSE06": 0.218}], "agreement": {"margin": 0.02, "all methods": {"on_each_member's_sign": {"agree": 2, "disagree": 0}, "on_each_pair's_order": {"agree": 0, "disagree": 0, "too_close_to_tell": 1}}, "r²SCAN against r²SCAN+rVV10": {"on_each_member's_sign": {"agree": 2, "disagree": 0}, "on_each_pair's_order": {"agree": 0, "disagree": 0, "too_close_to_tell": 1}, "mean_difference": -0.12, "mean_absolute_difference_as_percent_of_the_mean_size": 37.0, "mean_absolute_difference_in_changes_between_members_as_percent_of_their_mean_size": null}, "PBEsol against r²SCAN+rVV10": {"on_each_member's_sign": {"agree": 2, "disagree": 0}, "on_each_pair's_order": {"agree": 0, "disagree": 0, "too_close_to_tell": 1}, "mean_difference": -0.155, "mean_absolute_difference_as_percent_of_the_mean_size": 48.1, "mean_absolute_difference_in_changes_between_members_as_percent_of_their_mean_size": null}, "LDA against r²SCAN+rVV10": {"on_each_member's_sign": {"agree": 2, "disagree": 0}, "on_each_pair's_order": {"agree": 0, "disagree": 0, "too_close_to_tell": 1}, "mean_difference": -0.208, "mean_absolute_difference_as_percent_of_the_mean_size": 64.2, "mean_absolute_difference_in_changes_between_members_as_percent_of_their_mean_size": null}, "one-shot HSE06 against r²SCAN+rVV10": {"on_each_member's_sign": {"agree": 2, "disagree": 0}, "on_each_pair's_order": {"agree": 0, "disagree": 0, "too_close_to_tell": 1}, "mean_difference": -0.104, "mean_absolute_difference_as_percent_of_the_mean_size": 32.2, "mean_absolute_difference_in_changes_between_members_as_percent_of_their_mean_size": null}}}, {"quantity": "the film's energy over the compound's usual crystal, against free H2O at 0 K, in meV per cation", "methods_and_checks": ["Single points, in VASP unless another code is named, on r²SCAN+rVV10 structures that the learned potential PET-MAD searched, at 0 K with static nuclei. One-shot HSE06 is HSE06's energy and levels on r²SCAN+rVV10's orbitals, without self-consistency. r²SCAN+rVV10's adsorption energies of water, with no vibrations, against 10 heats measured on oxides' powders: 39% off on average (our mark is 25%), and 10 are too large in size; the changes between them are 59% off (mark 50%), and 26 of 33 go the right way. This missed our marks. r²SCAN+rVV10's adsorption energies of water and ammonia, with no vibrations, against 6 from thermal desorption off single faces of TiO2 and MgO: 24% off on average (our mark is 25%), and 5 are too large in size; the changes between them are 40% off (mark 50%), and 6 of 6 go the right way. This met our marks. r²SCAN+rVV10's surface energies with water, against 7 measured on powders: 62% off on average (our mark is 25%), and 0 are too large in size; the changes between them are 92% off (mark 50%), and 13 of 17 go the right way. This missed our marks. A search with twice the effort, from another seed, found a lower form, by over 0.02 J/m², in 3 of 34 films with an ending or moved ions that keep their phase. The largest gain was 0.09 J/m², or 8% of their mean surface energy. The records give the forms so found, but a film with no such start may have missed as much."], "members": [{"member": "5 layers", "r²SCAN+rVV10": 89.6, "r²SCAN": 56.6, "PBEsol": 46.6, "LDA": 32.1, "one-shot HSE06": 60.9}, {"member": "6 layers", "r²SCAN+rVV10": 74.5, "r²SCAN": 46.7, "PBEsol": 38.5, "LDA": 26.6, "one-shot HSE06": 50.3}], "agreement": {"margin": 3.0, "all methods": {"on_each_member's_sign": {"agree": 2, "disagree": 0}, "on_each_pair's_order": {"agree": 1, "disagree": 0}}, "r²SCAN against r²SCAN+rVV10": {"on_each_member's_sign": {"agree": 2, "disagree": 0}, "on_each_pair's_order": {"agree": 1, "disagree": 0}, "mean_difference": -30.4, "mean_absolute_difference_as_percent_of_the_mean_size": 37.1, "mean_absolute_difference_in_changes_between_members_as_percent_of_their_mean_size": 34.4}, "PBEsol against r²SCAN+rVV10": {"on_each_member's_sign": {"agree": 2, "disagree": 0}, "on_each_pair's_order": {"agree": 1, "disagree": 0}, "mean_difference": -39.5, "mean_absolute_difference_as_percent_of_the_mean_size": 48.1, "mean_absolute_difference_in_changes_between_members_as_percent_of_their_mean_size": 46.4}, "LDA against r²SCAN+rVV10": {"on_each_member's_sign": {"agree": 2, "disagree": 0}, "on_each_pair's_order": {"agree": 1, "disagree": 0}, "mean_difference": -52.7, "mean_absolute_difference_as_percent_of_the_mean_size": 64.2, "mean_absolute_difference_in_changes_between_members_as_percent_of_their_mean_size": 63.6}, "one-shot HSE06 against r²SCAN+rVV10": {"on_each_member's_sign": {"agree": 2, "disagree": 0}, "on_each_pair's_order": {"agree": 1, "disagree": 0}, "mean_difference": -26.4, "mean_absolute_difference_as_percent_of_the_mean_size": 32.2, "mean_absolute_difference_in_changes_between_members_as_percent_of_their_mean_size": 29.8}}}, {"quantity": "the film's gap, in eV", "methods_and_checks": ["Single points, in VASP unless another code is named, on r²SCAN+rVV10 structures that the learned potential PET-MAD searched, at 0 K with static nuclei. One-shot HSE06 is HSE06's energy and levels on r²SCAN+rVV10's orbitals, without self-consistency. The crystals' ionisation energies in HSE06, one-shot or self-consistent, against 9 from photoemission on oxides and GaN: 7% off on average (our mark is 10%), and 3 are too large in size; the changes between them are 71% off (mark 50%), and 24 of 27 go the right way. This missed our marks. A search with twice the effort, from another seed, found a lower form, by over 0.02 J/m², in 3 of 34 films with an ending or moved ions that keep their phase. The largest gain was 0.09 J/m², or 8% of their mean surface energy. The records give the forms so found, but a film with no such start may have missed as much. With hydrogen on the faces, the levels depend on which of several nearly tied arrangements is lowest. In 33 of our first 94 watered films with several forms, those within 0.1 eV of each other differed by over 0.5 eV in the vacuum's step, and by up to 1.9 eV, or 30% of an ionisation energy. One-shot gaps are wider than self-consistent ones by 10% in TiO2, 32% in CeO2, and within 5% of them in our other compounds that had both."], "members": [{"member": "5 layers", "r²SCAN+rVV10": 4.23, "one-shot HSE06": 5.4}, {"member": "6 layers", "r²SCAN+rVV10": 4.2, "one-shot HSE06": 5.37}], "agreement": {"margin": 0.05, "one-shot HSE06 against r²SCAN+rVV10": {"on_each_member's_sign": {"agree": 2, "disagree": 0}, "on_each_pair's_order": {"agree": 0, "disagree": 0, "too_close_to_tell": 1}, "mean_difference": 1.17, "mean_absolute_difference_as_percent_of_the_mean_size": 27.8, "mean_absolute_difference_in_changes_between_members_as_percent_of_their_mean_size": null}}}, {"quantity": "the crystal's ionisation energy through the film's faces, as their mean, in eV", "methods_and_checks": ["Single points, in VASP unless another code is named, on r²SCAN+rVV10 structures that the learned potential PET-MAD searched, at 0 K with static nuclei. One-shot HSE06 is HSE06's energy and levels on r²SCAN+rVV10's orbitals, without self-consistency. The crystals' ionisation energies in HSE06, one-shot or self-consistent, against 9 from photoemission on oxides and GaN: 7% off on average (our mark is 10%), and 3 are too large in size; the changes between them are 71% off (mark 50%), and 24 of 27 go the right way. This missed our marks. A search with twice the effort, from another seed, found a lower form, by over 0.02 J/m², in 3 of 34 films with an ending or moved ions that keep their phase. The largest gain was 0.09 J/m², or 8% of their mean surface energy. The records give the forms so found, but a film with no such start may have missed as much. With hydrogen on the faces, the levels depend on which of several nearly tied arrangements is lowest. In 33 of our first 94 watered films with several forms, those within 0.1 eV of each other differed by over 0.5 eV in the vacuum's step, and by up to 1.9 eV, or 30% of an ionisation energy. One-shot gaps are wider than self-consistent ones by 10% in TiO2, 32% in CeO2, and within 5% of them in our other compounds that had both."], "members": [{"member": "5 layers", "r²SCAN+rVV10": 6.62, "one-shot HSE06": 7.35}, {"member": "6 layers", "r²SCAN+rVV10": 6.62, "one-shot HSE06": 7.35}], "agreement": {"margin": 0.05, "one-shot HSE06 against r²SCAN+rVV10": {"on_each_member's_sign": {"agree": 2, "disagree": 0}, "on_each_pair's_order": {"agree": 0, "disagree": 0, "too_close_to_tell": 1}, "mean_difference": 0.73, "mean_absolute_difference_as_percent_of_the_mean_size": 11.0, "mean_absolute_difference_in_changes_between_members_as_percent_of_their_mean_size": null}}}, {"quantity": "the energy of the change from the bare film, against free H2O at 0 K, in eV for each (H2O taken up)", "methods_and_checks": ["Single points, in VASP unless another code is named, on r²SCAN+rVV10 structures that the learned potential PET-MAD searched, at 0 K with static nuclei. One-shot HSE06 is HSE06's energy and levels on r²SCAN+rVV10's orbitals, without self-consistency. r²SCAN+rVV10's adsorption energies of water, with no vibrations, against 10 heats measured on oxides' powders: 39% off on average (our mark is 25%), and 10 are too large in size; the changes between them are 59% off (mark 50%), and 26 of 33 go the right way. This missed our marks. r²SCAN+rVV10's adsorption energies of water and ammonia, with no vibrations, against 6 from thermal desorption off single faces of TiO2 and MgO: 24% off on average (our mark is 25%), and 5 are too large in size; the changes between them are 40% off (mark 50%), and 6 of 6 go the right way. This met our marks. r²SCAN+rVV10's surface energies with water, against 7 measured on powders: 62% off on average (our mark is 25%), and 0 are too large in size; the changes between them are 92% off (mark 50%), and 13 of 17 go the right way. This missed our marks. A search with twice the effort, from another seed, found a lower form, by over 0.02 J/m², in 3 of 34 films with an ending or moved ions that keep their phase. The largest gain was 0.09 J/m², or 8% of their mean surface energy. The records give the forms so found, but a film with no such start may have missed as much."], "members": [{"member": "5 layers", "r²SCAN+rVV10": -1.439, "r²SCAN": -1.296, "PBEsol": -1.266, "LDA": -1.631, "one-shot HSE06": -1.141}, {"member": "6 layers", "r²SCAN+rVV10": -1.44, "r²SCAN": -1.296, "PBEsol": -1.266, "LDA": -1.631, "one-shot HSE06": -1.14}], "agreement": {"margin": 0.03, "all methods": {"on_each_member's_sign": {"agree": 2, "disagree": 0}, "on_each_pair's_order": {"agree": 0, "disagree": 0, "too_close_to_tell": 1}}, "r²SCAN against r²SCAN+rVV10": {"on_each_member's_sign": {"agree": 2, "disagree": 0}, "on_each_pair's_order": {"agree": 0, "disagree": 0, "too_close_to_tell": 1}, "mean_difference": 0.143, "mean_absolute_difference_as_percent_of_the_mean_size": 10.0, "mean_absolute_difference_in_changes_between_members_as_percent_of_their_mean_size": null}, "PBEsol against r²SCAN+rVV10": {"on_each_member's_sign": {"agree": 2, "disagree": 0}, "on_each_pair's_order": {"agree": 0, "disagree": 0, "too_close_to_tell": 1}, "mean_difference": 0.173, "mean_absolute_difference_as_percent_of_the_mean_size": 12.1, "mean_absolute_difference_in_changes_between_members_as_percent_of_their_mean_size": null}, "LDA against r²SCAN+rVV10": {"on_each_member's_sign": {"agree": 2, "disagree": 0}, "on_each_pair's_order": {"agree": 0, "disagree": 0, "too_close_to_tell": 1}, "mean_difference": -0.192, "mean_absolute_difference_as_percent_of_the_mean_size": 13.3, "mean_absolute_difference_in_changes_between_members_as_percent_of_their_mean_size": null}, "one-shot HSE06 against r²SCAN+rVV10": {"on_each_member's_sign": {"agree": 2, "disagree": 0}, "on_each_pair's_order": {"agree": 0, "disagree": 0, "too_close_to_tell": 1}, "mean_difference": 0.299, "mean_absolute_difference_as_percent_of_the_mean_size": 20.8, "mean_absolute_difference_in_changes_between_members_as_percent_of_their_mean_size": null}}}, {"quantity": "the mean surface stress, in N/m", "methods_and_checks": ["Single points, in VASP unless another code is named, on r²SCAN+rVV10 structures that the learned potential PET-MAD searched, at 0 K with static nuclei. One-shot HSE06 is HSE06's energy and levels on r²SCAN+rVV10's orbitals, without self-consistency. It hasn't been checked against measurements. A search with twice the effort, from another seed, found a lower form, by over 0.02 J/m², in 3 of 34 films with an ending or moved ions that keep their phase. The largest gain was 0.09 J/m², or 8% of their mean surface energy. The records give the forms so found, but a film with no such start may have missed as much."], "members": [{"member": "5 layers", "r²SCAN+rVV10": 1.93}, {"member": "6 layers", "r²SCAN+rVV10": 1.92}]}]}